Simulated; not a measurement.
{"conductor": "RuAl (CsCl type)", "boundary": "Σ5 (210)[001] symmetric tilt boundary", "disorientation_deg": 36.9, "guest": "N as an interstitial", "series": ["The resistance that guests add to the Σ5 (210)[001] symmetric tilt boundary of RuAl (CsCl type)", "The resistance that N adds to conductors' grain boundaries"], "method": "Landauer transmission at zero bias between two semi-infinite perfect crystals, from plane-wave PAW DFT in our DFT code, in r²SCAN, PBEsol and LAK (the meta-GGA of Lebeda, Aschebrock and Kümmel), all on one structure. The junction's potential comes from a slab of 159 atoms, with about 15 Å or more of each crystal, k-points that span 38 Å or more, a Gaussian smearing of 0.1 eV and no search for lower electronic states. Each crystal's potential comes from a bulk run of its own. The plane waves fade out smoothly around 510 eV in r²SCAN, 480 eV in PBEsol and 570 eV in LAK. The conductance per area, G, is averaged over the electrons' energies at 300 K, with the atoms at rest, and is summed over 507 inequivalent k-points in r²SCAN, which the program refined. With G₁ and G₂ the perfect crystals' ballistic conductances, the specific resistance is 1/G − (1/G₁ + 1/G₂)/2, a formula that takes the arriving electrons' directions to be randomised. 1 fΩ m² is 10⁻¹⁵ Ω m². Those sizes and methods are of the cell with 2.51 guests per nm². The clean boundary has the same cutoffs, in its own repeat.", "structure_found_by": "The clean boundary is flat, ordered and at 0 K. 1,671 trials on interatomic potentials, ranked by the learned potential PET-MAD, proposed its forms, at the crystal's own composition. r²SCAN relaxed the best in a periodic bicrystal, whose boundaries are about 12 Å apart, and this is the lowest that ended soundly, or the simplest that ties with it. It was then set between two perfect crystals at r²SCAN's lattice, which were held at the offset of that bicrystal's grains, and r²SCAN relaxed the 24 Å between them again, in a slab with about 7 Å or more of each. At 0.84 guests per nm², a learned potential proposed the guest's sites, r²SCAN relaxed 6 of them, and the lowest sound one was taken. Each denser cell starts from that site in a smaller repeat, with no new search, so it needn't be the lowest form at its coverage, and whether it would form wasn't calculated. Every cell was relaxed as a bicrystal with guests at one of its two boundaries, whose grains could part and slide, and then between perfect crystals as the clean one was. The guests are an ordered array, and not a random one. The dilute guest had no moment over 0.1 μB, so no cell has spin.", "tests": "On 15 ordered grain boundaries in 11 conductors, 25 Å of each crystal in the slab changed the resistance by at most 0.5%. Relaxing a region about 10 Å thicker around each of those boundaries changed its resistance by at most 2%. As a second code, SIESTA with TBtrans repeated 200 of our smaller ordered boundaries in PBEsol, on the same structures and by the same formula. Of those, 95 had a guest, and 183 were drawn at random. It gave no result on 2 more. Our DFT code's whole resistance differed from SIESTA's by a median 1.3%, and by at most 20%. In seven null tests, in which the guest was the host's own atom in a shaken supercell, the resistance came within 1.5% of the clean boundary's, and our margin for a real change is twice that. Without the refined run, what the guests add in the main method moved by a median 0.2% of the clean boundary's resistance, and by at most 3%, in 51 cells of 19 cases. A null test at copper's coherent twin was then 3.6% off, so without that run the margin is 7% at a boundary that reflects under a tenth.", "lab_check": "We found no usable measurement of what a known amount of an impurity adds to a boundary's resistance. On elemental metals' clean boundaries this method missed its lab check, as in earlier studies, since real polycrystals resisted up to several times as much.", "the_dilute_site": {"about": "In r²SCAN, PBEsol and RPBE, on r²SCAN's structures, scaled to each method's lattice, at a fixed length and at 0 K. A negative energy favours the boundary over the guest's lowest such site in the bulk. In 20 tests, twice the area moved such an energy by about 0.04 eV on average (3 to 6% of the mean size), and by 0.2 eV at most. The lab check above isn't of these energies.", "sort": "an added atom", "distance_from_the_boundary's_plane_A": 3.31, "segregation_energy_eV": {"r²SCAN": -0.13, "PBEsol": -0.16, "RPBE": -0.13}}, "by_coverage": [{"guests_per_nm2": 0.84, "guests'_spacing_along_their_rows_and_between_those_A": [8.9, 13.3], "doubts": ["Some of these results are doubtful; see the notes after them."], "results": {"r²SCAN": {"specific_resistance_fOhm_m2": 2.05, "conductance_per_fOhm_m2": 0.3576, "perfect_crystal's_ballistic_conductance_per_fOhm_m2": 1.34, "percent_of_channels_reflected": 73.2, "program's_estimate_of_the_k_sum's_error_in_the_conductance_percent": 0.8}, "PBEsol": {"specific_resistance_fOhm_m2": 1.9, "conductance_per_fOhm_m2": 0.3775, "perfect_crystal's_ballistic_conductance_per_fOhm_m2": 1.34, "percent_of_channels_reflected": 71.8, "program's_estimate_of_the_k_sum's_error_in_the_conductance_percent": 0.9}, "LAK": {"specific_resistance_fOhm_m2": 2.24, "conductance_per_fOhm_m2": 0.3345, "perfect_crystal's_ballistic_conductance_per_fOhm_m2": 1.33, "percent_of_channels_reflected": 74.8, "program's_estimate_of_the_k_sum's_error_in_the_conductance_percent": 0.9}}, "clean_boundary's_specific_resistance_fOhm_m2": {"r²SCAN": 1.81, "PBEsol": 1.7, "LAK": 1.95}, "added_resistance_fOhm_m2": {"r²SCAN": 0.24, "PBEsol": 0.2, "LAK": 0.29}, "added_as_percent_of_the_clean": {"r²SCAN": 13, "PBEsol": 12, "LAK": 15}, "agreement": "All 3 methods with a value have it raise the resistance, by 12% to 15%.", "in_r²SCAN": {"guest's_neighbours_within_1.25_times_its_shortest_bonds_A": {"Al": [1.87, 1.9], "Ru": [2.08, 2.08, 2.13, 2.13]}, "widening_over_the_clean_boundary_A": 0.06, "grains'_slide_from_the_start_A": 0.05, "largest_change_in_a_distance_under_3.5_A_from_the_start_A": 0.04, "guest's_Bader_charge_e": "left out, as the program doubted its basins"}, "notes_on_the_results": {"doubts": ["In r²SCAN and PBEsol and LAK this cell or the clean one lacks the second, refined self-consistent run, so their difference is less sure.", "In the transmission's longer slab r²SCAN leaves a force of 0.16 eV/Å on a relaxed atom."]}}, {"guests_per_nm2": 2.51, "guests'_spacing_along_their_rows_and_between_those_A": [3.0, 13.4], "doubts": ["Some of these results are doubtful; see the notes after them."], "results": {"r²SCAN": {"specific_resistance_fOhm_m2": 2.41, "conductance_per_fOhm_m2": 0.3163, "perfect_crystal's_ballistic_conductance_per_fOhm_m2": 1.34, "percent_of_channels_reflected": 76.4, "program's_estimate_of_the_k_sum's_error_in_the_conductance_percent": 0.9}, "PBEsol": {"specific_resistance_fOhm_m2": 2.22, "conductance_per_fOhm_m2": 0.3366, "perfect_crystal's_ballistic_conductance_per_fOhm_m2": 1.34, "percent_of_channels_reflected": 74.9, "program's_estimate_of_the_k_sum's_error_in_the_conductance_percent": 0.8}, "LAK": {"specific_resistance_fOhm_m2": 2.65, "conductance_per_fOhm_m2": 0.2938, "perfect_crystal's_ballistic_conductance_per_fOhm_m2": 1.33, "percent_of_channels_reflected": 77.9, "program's_estimate_of_the_k_sum's_error_in_the_conductance_percent": 0.8}}, "clean_boundary's_specific_resistance_fOhm_m2": {"r²SCAN": 1.81, "PBEsol": 1.7, "LAK": 1.95}, "added_resistance_fOhm_m2": {"r²SCAN": 0.61, "PBEsol": 0.53, "LAK": 0.7}, "added_as_percent_of_the_clean": {"r²SCAN": 34, "PBEsol": 31, "LAK": 36}, "agreement": "All 3 methods with a value have it raise the resistance, by 31% to 36%.", "in_r²SCAN": {"guest's_neighbours_within_1.25_times_its_shortest_bonds_A": {"Al": [1.9, 1.92], "Ru": [2.15, 2.15, 2.18, 2.18]}, "widening_over_the_clean_boundary_A": 0.16, "grains'_slide_from_the_start_A": 0.2, "largest_change_in_a_distance_under_3.5_A_from_the_start_A": 0.2, "guest's_Bader_charge_e": "left out, as the program doubted its basins"}, "notes_on_the_results": {"doubts": ["In r²SCAN and PBEsol and LAK this cell or the clean one lacks the second, refined self-consistent run, so their difference is less sure.", "In the transmission's longer slab r²SCAN leaves a force of 0.16 eV/Å on a relaxed atom."]}}], "the_boundary": {"about": "In r²SCAN, for the clean boundary in the periodic bicrystal. A bond joins unlike atoms within 3.23 Å. An atom is disturbed if its neighbours lie, as a root mean square, over a tenth of the shortest bond from their places in either grain.", "lattice_constants_A": [2.983, 2.983, 2.983], "energy_J_m2": 1.198, "excess_volume_A3_per_A2": 0.22, "repeat's_area_A2": 39.8, "the_boundary's_plane_is": "no mirror or glide plane", "disturbed_atoms_per_nm2": 40.2, "net_bonds_missing_per_nm2": 15.1, "shortest_distances_A": {"bicrystal": {"Al–Al": 2.62, "Al–Ru": 2.42, "Ru–Ru": 2.56}, "bulk": {"Al–Al": 2.98, "Al–Ru": 2.58, "Ru–Ru": 2.98}}}, "structure_at_2.51_guests_per_nm2": {"guest's_place_among_the_atoms_between_counted_from_0": 26, "repeat_in_the_plane_A": [[2.983, 0.0, 0.0], [0.0, 13.3405, 0.0]], "lower_crystal": {"fills_the_heights_below_A": -0.281, "vectors_A": [[2.983, 0.0, 0.0], [0.0, 6.6703, 0.0], [0.0, -2.6681, 1.3341]], "atoms_A": [["Ru", 0.001, 6.472, 6.056], ["Al", 1.492, 5.805, 8.057]]}, "atoms_between_A": [["Al", 1.492, 8.472, 0.049], ["Al", 1.492, 1.799, 0.059], ["Ru", 0.001, 3.799, 0.72], ["Ru", 0.001, 10.475, 0.71], ["Al", 1.492, 5.805, 1.392], ["Al", 1.492, 12.477, 1.386], ["Ru", 0.001, 1.133, 2.07], ["Ru", 0.001, 7.812, 2.046], ["Al", 1.492, 3.142, 2.727], ["Al", 1.492, 9.82, 2.699], ["Ru", 0.001, 11.818, 3.39], ["Ru", 0.001, 5.14, 3.396], ["Al", 1.492, 0.459, 4.103], ["Al", 1.492, 7.147, 4.032], ["Ru", 0.001, 9.175, 4.7], ["Ru", 0.001, 2.464, 4.725], ["Al", 1.492, 11.152, 5.395], ["Al", 1.492, 4.453, 5.402], ["Ru", 0.001, 6.481, 6.054], ["Ru", 0.001, 13.116, 6.121], ["Al", 1.492, 8.434, 6.552], ["Al", 1.492, 1.8, 6.714], ["Ru", 0.001, 3.784, 7.42], ["Ru", 0.001, 10.521, 7.493], ["Al", 1.492, 5.761, 7.966], ["Al", 1.492, 12.556, 8.146], ["N", 1.492, 9.201, 8.312], ["Ru", 0.001, 1.218, 8.761], ["Ru", 0.001, 7.726, 8.902], ["Al", 1.492, 3.148, 9.492], ["Ru", 0.001, 5.235, 9.976], ["Al", 1.492, 9.75, 10.133], ["Ru", 0.001, 11.893, 10.144], ["Al", 1.492, 0.628, 10.645], ["Ru", 1.492, 7.149, 10.976], ["Ru", 0.001, 2.55, 11.729], ["Al", 1.492, 4.627, 11.877], ["Al", 1.492, 11.557, 12.05], ["Ru", 0.001, 9.558, 12.279], ["Al", 1.492, 1.08, 13.265], ["Al", 1.492, 7.749, 13.323], ["Ru", 0.001, 5.656, 13.619], ["Ru", 0.001, 12.385, 13.788], ["Al", 1.492, 10.325, 14.429], ["Al", 1.493, 3.719, 14.467], ["Ru", 0.001, 1.756, 15.099], ["Ru", 0.001, 8.375, 15.174], ["Al", 1.492, 6.349, 15.742], ["Al", 1.492, 13.078, 15.798], ["Ru", 0.001, 11.066, 16.426], ["Ru", 0.001, 4.409, 16.427], ["Al", 1.492, 9.088, 17.152], ["Al", 1.492, 2.419, 17.117], ["Ru", 0.001, 7.067, 17.771], ["Ru", 0.001, 0.415, 17.778], ["Al", 1.492, 5.071, 18.435], ["Al", 1.492, 11.747, 18.425], ["Ru", 0.001, 9.753, 19.13], ["Ru", 0.001, 3.08, 19.114], ["Al", 1.492, 7.737, 19.775], ["Al", 1.492, 1.069, 19.777], ["Ru", 0.001, 12.407, 20.441], ["Ru", 0.001, 5.736, 20.448], ["Al", 1.492, 10.41, 21.132], ["Al", 1.492, 3.735, 21.123], ["Ru", 0.001, 1.73, 21.782], ["Ru", 0.001, 8.4, 21.781], ["Al", 1.492, 13.066, 22.444], ["Al", 1.492, 6.397, 22.448], ["Ru", 0.001, 4.395, 23.129], ["Ru", 0.001, 11.067, 23.132]], "upper_crystal": {"fills_the_heights_above_A": 23.45, "vectors_A": [[-2.983, 0.0, 0.0], [0.0, -6.6703, 0.0], [0.0, 2.6681, 1.3341]], "atoms_A": [["Ru", 2.984, 1.734, 15.112], ["Al", 1.492, 2.401, 17.113]]}}, "run_times": ["r²SCAN relaxation between two leads, in our DFT code (110 atoms): 31 s on one H200.", "r²SCAN relaxation of a bicrystal and its third vector, in our DFT code, 2 runs (204 to 205 atoms): 121 to 144 s each on 32 vCPUs (AMD EPYC, AMD EPYC 9755).", "r²SCAN relaxation between two leads, in our DFT code, 2 runs (111 to 331 atoms): 156 to 1,182 s each on 32 vCPUs (AMD EPYC, Intel Xeon).", "r²SCAN transmission in our DFT code (475 atoms): 645 s on one H100.", "PBEsol transmission in our DFT code (475 atoms): 617 s on one H100.", "LAK transmission in our DFT code (475 atoms): 1,869 s on one H100.", "r²SCAN transmission in our DFT code, 2 runs (158 to 159 atoms): 916 to 1,357 s each on 32 vCPUs (AMD EPYC).", "PBEsol transmission in our DFT code, 2 runs (158 to 159 atoms): 1,646 to 2,138 s each on 32 vCPUs (Intel Xeon).", "LAK transmission in our DFT code, 2 runs (158 to 159 atoms): 971 to 1,266 s each on 32 vCPUs (AMD EPYC).", "r²SCAN relaxation of a bicrystal and its third vector, in our DFT code, 2 runs (68 to 69 atoms): 117 to 187 s each on 16 vCPUs (AMD EPYC 9755)."]}